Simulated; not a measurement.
{"formula": "Ti3Zn4Ga2", "space_group": "C2/m", "property": "orbital make-up of the electronic states", "method": {"name": "r²SCAN, with Löwdin's projections of the states", "program": "our DFT code", "known_error": "In our tests on 61 crystals, our DFT code and VASP agreed within 0.05 eV on a centre and 1 point on a share nine times in ten, but another choice of orbitals often changes a share by 10 to 60% of itself, and typically moves a centre by 0.1 eV, or by 0.3 for an early metal's d and 0.7 for a metal's p."}, "notes": ["Our DFT code projects the states on free atoms' orbitals, made orthogonal by Löwdin's method, and our own script averages over energy, so counts and shares are approximate.", "A shell's centre is the mean energy of the middle 80% of its filled states, over all its element's atoms, and its marks are the means around their 10% and 90% points. Its count includes its share of the bonds, so a formally empty shell has one too.", "In our tests against measurement (in arXiv:1505.05245 and arXiv:2007.11150), r²SCAN put the d states of Zn and Cd 1.6 to 3.2 eV too high.", "Energies are from the Fermi level, and states are counted down to −17 eV. A shell may have gaps between its marks, so its centre is a mean and needn't be a level. Weight in a distant band can pull a mark far out, and the centre too.", "Densities of states are of both spins, and are converged to about 5%, except beside narrow peaks and in dips. Those at the Fermi level are averaged over about 0.1 eV, so beside a steep edge they take in its tail.", "The rest of the states lies in shells that aren't named, such as most elements' outer s, or in no orbital, as between the atoms. Most metals' empty p shells aren't projected on, so their neighbours' counts and shares take in part of that weight."], "structure": {"cell": {"a": 9.363, "b": 4.202, "c": 7.85, "beta": 119.09}, "sites": [["Ti", "2a", 0, 0, 0], ["Ti", "4i", 0.3321, 0, 0.3341], ["Zn", "4i", 0.0521, 0, 0.3874], ["Zn", "4i", 0.2764, 0, 0.9459], ["Ga", "4i", 0.39, 0, 0.7241]], "relaxed_in": "r²SCAN", "starting_structure": "a calculated one from the Alexandria database"}, "values": {"filled_shells": {"Ti 3d": {"electrons_per_atom": 3.1, "centre_eV": -1.47, "lower_mark_eV": -5.0, "upper_mark_eV": -0.2}, "Zn 3d": {"electrons_per_atom": 9.9, "centre_eV": -7.59, "lower_mark_eV": -8.1, "upper_mark_eV": -7.0}, "Ga 4s": {"electrons_per_atom": 1.4, "centre_eV": -7.18, "lower_mark_eV": -9.5, "upper_mark_eV": -3.4}, "Ga 4p": {"electrons_per_atom": 3.2, "centre_eV": -3.15, "lower_mark_eV": -7.1, "upper_mark_eV": -1.0}}, "states_at_the_fermi_level_per_eV_per_atom": 0.47, "mean_states_per_eV_per_atom_in_ranges_from_the_fermi_level": {"−1.5 to 0 eV": 0.6, "−0.3 to 0 eV": 0.52, "0 to 0.3 eV": 0.42, "0 to 1.5 eV": 0.72}, "shares_at_the_fermi_level_percent": {"Ti 3d": 82, "Ga 4p": 5, "Zn 3d": 1, "the rest": 11}, "states_at_the_fermi_level_per_eV_per_atom_of_its_element": {"Ti 3d": 1.17, "Zn 3d": 0.015, "Ga 4s": 0.006, "Ga 4p": 0.11}}, "ground_state": {"method": "r²SCAN", "program": "our DFT code", "energy_above_hull_meV_per_atom": 34, "magnetic_order": "none"}, "notes_on_the_results": {"notes": ["Within 1.5 eV of the Fermi level the density of states, per eV and atom and averaged over about 0.1 eV, is highest (1.49) at +0.90 eV. Within 1.5 eV of the Fermi level it is lowest (0.34) at +0.35 eV."]}, "run_times": {"this_property": ["Our DFT code, r²SCAN single point with density of states (9 atoms, 10×10×10 k-mesh, 18×18×18 k-mesh for the density of states): 2.1 min on 16 vCPUs (Intel Xeon)."]}}